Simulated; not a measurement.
{"formula": "Sr4TiRuO8", "space_group": "Cmmm", "property": "lattice thermal conductivity", "of": {"temperature_K": 300}, "method": {"name": "the phonons' Boltzmann equation with three-phonon, four-phonon and isotope scattering but none by spins, and wave-like tunnelling between branches, on forces from r²SCAN", "program": "The DFT code, phono3py 4.13 and FourPhonon 1.3, with our own scripts for the force constants", "known_error": "Our test against measurement left out runs that failed such a check."}, "notes": ["The crystal is taken as perfectly ordered, and any mixing of its elements on one kind of site, as in a solid solution, would usually lower the conductivity, and greatly if their masses differ widely.", "The forces are those of the antiferromagnetic state that was calculated, at 0 K. Heat that the spins carry is left out, and so is their scattering of phonons. That scattering would lower the lattice's part, above all where the spins are disordered. In our test at 300 K, MnF₂, MnO and MnTe, and NiO and Fe₂O₃ with a U, came out at 0.7 to 1.4 times their measured conductivities, but Cr₂O₃ at 3.4 times.", "An element's sites are numbered in the order in which the structure lists them.", "Wavevectors q are in the reciprocal axes of the conventional cell. After ≡ comes the shortest equivalent one.", "The remaining notes are on the crystal's structure and ground state.", "r²SCAN can choose the wrong magnetic order, or give one to a crystal that really has none."], "caution": "Some of these results are doubtful; see the notes after them.", "values": {"conductivity_W_per_m_K": null}, "structure": {"cell": {"a": 5.558, "b": 12.453, "c": 5.553}, "sites": [["Sr", "4i", 0, 0.3568, 0], ["Sr", "4j", 0, 0.1423, 0.5], ["Ti", "2a", 0, 0, 0], ["Ru", "2c", 0.5, 0, 0.5], ["O", "4i", 0, 0.1596, 0], ["O", "4j", 0, 0.3414, 0.5], ["O", "8o", 0.2461, 0, 0.2472]], "relaxed_in": "r²SCAN", "starting_structure": "a calculated one, made by putting other elements into a structure from the Materials Project or the Crystallography Open Database and relaxing it with the learned potential PET-OMat"}, "ground_state": {"method": "r²SCAN", "program": "dft", "energy_above_hull_meV_per_atom": 0, "magnetic_order": "antiferromagnetic"}, "notes_on_the_results": {"notes": ["The conductivity isn't settled, since the fitted force constants miss the harmonic forces by 5.7%, where the limit is 5%. That is a failure of the fit, which in a magnet or a metal can come of the electrons changing their state as the atoms move.", "The fitted force constants miss the cubic forces by 38.1%, where the limit is 25%. That is a failure of the fit, which in a magnet or a metal can come of the electrons changing their state as the atoms move. The solution itself came to 4.42 W/(m K), as a mean over directions. That and the figures below may be far off, and count as no values. The force constants were fitted to the forces in 50 randomly displaced supercells, without the long-range forces of Born charges, for which the crystal's gap in r²SCAN is too narrow.", "By direction, the solution came to 4.57 W/(m K) along a, 4.13 along b and 4.57 along c.", "The heat capacity is 2.50 MJ/(m³ K). In displacements as large as classical thermal motion's, the cubic forces are 16% of the harmonic ones. The strongest bonds set that figure, which says little of a loosely held atom. Over all the modes, most of which carry little heat, the phonons' widths are on average 3.5% of their frequencies. Four-phonon collisions make 10% of the scattering of those that carry the heat.", "Half of the heat is carried by phonons below 62 cm⁻¹, and nine tenths below 229, in a spectrum that reaches 790 and whose widest gap runs from 664 to 767. Half is carried by free paths of over 36 nm, in modes that hold 0.50% of the heat capacity. Half is carried by phonons that are faster than 3.3 km/s, and half by those that live longer than 9.4 ps. These medians follow whichever modes still carry the heat, so more scattering can raise them.", "By frequency, in steps of 50 cm⁻¹ from zero, the shares of the heat are 37, 36, 9, 6, 4, 1 and 3%, with 5% above 350. By branch, counted from the lowest at each wavevector, the first 6 carry 24, 27, 20, 1, 1 and 0%, and the other 36 together 26%.", "These are the 8 modes with the largest shares of the heat on this mesh of 486 wavevectors, each with its number of equivalent wavevectors, its frequency, speed and lifetime, and their joint share: branch 1 at q = (1/9, 0, 1/9), ×4, 32 cm⁻¹, 3.5 km/s, 44 ps, 3.4%; branch 1 at q = (0, 0, 1/9), ×2, 23 cm⁻¹, 3.3 km/s, 82 ps, 3.2%; branch 3 at q = (1/9, 1/3, 1/9), ×8, 80 cm⁻¹, 5.6 km/s, 7.6 ps, 3.1%; branch 2 at q = (0, 1/3, 0), ×2, 30 cm⁻¹, 3.2 km/s, 58 ps, 3.1%; branch 3 at q = (1/9, 1/3, 0), ×4, 70 cm⁻¹, 5.9 km/s, 11 ps, 3.0%; branch 1 at q = (1/9, 0, 0), ×2, 22 cm⁻¹, 3.3 km/s, 72 ps, 2.8%; branch 3 at q = (0, 0, 1/9), ×2, 41 cm⁻¹, 5.8 km/s, 23 ps, 2.8%; branch 3 at q = (0, 1/3, 1/9), ×4, 70 cm⁻¹, 5.9 km/s, 10 ps, 2.7%. The modes nearest Γ also stand for the longer waves that the mesh misses, so their shares, and those of the lowest frequencies, depend on the mesh.", "It would be 12% higher without four-phonon scattering, the same with one isotope of each element, and the same by relaxation times, which treat every collision as resisting the flow. Tunnelling between modes gives 10% of it, or 0.45 W/(m K), which is left out of the shares of the heat above. Our own correction for the longest sound waves, which phono3py's mesh samples poorly, gives 15% of the conductivity. In grains of 100 nm, whose walls scatter every phonon, it is 3.12 W/(m K), or 71% as much. That includes 0.45 W/(m K) of tunnelling, which was calculated again with the walls' scattering added to the modes' widths. Of the heat in those grains, tunnelling aside, half is carried below 80 cm⁻¹ and nine tenths below 317, and the lowest three branches carry 58%. With tunnelling, the conductivity within such a grain is 3.21 W/(m K) along a, 2.95 along b and 3.20 along c. Tunnelling isn't calculated again for the mean values without four-phonon scattering and with one isotope of each element, but is held at 0.45 W/(m K).", "By the fitted force constants, the lowest optical mode at Γ is 77 cm⁻¹, moving the atoms mostly along c, with 60% of its kinetic energy on O (25% on O1 and 19% on O3) and 40% on Sr (36% on Sr2); and the lowest mode of the waves that double the cell, at the zone-boundary point q = (1, 0, 0) ≡ (0, 1, 0), is 68 cm⁻¹, moving the atoms mostly along a, with 58% of its kinetic energy on Sr (30% on Sr1 and 28% on Sr2), 18% on Ru and 15% on O (11% on O3). A mode can be low because its atoms are heavy, so these shares needn't show which atom is held most loosely.", "A separate calculation of its harmonic spectrum, by frozen waves, found no imaginary mode at its own wavevectors.", "The remaining notes are on the crystal's structure and ground state.", "Without a U, the gap in r²SCAN of a compound with moments on an open d shell can be several times too narrow.", "The ground state leaves out spin–orbit coupling, which is strong on Ru, and can change or remove the moments, and with them the order and any gap."]}, "run_times": {"this_property": ["Drawing of randomly displaced supercells: 2 s on 4 vCPUs (AMD EPYC).", "r²SCAN single point, 54 runs (spin-polarised): from 1.7 min (84 atoms, 16 k-points) to 14 min (140 atoms, 3×3×3 k-mesh) on 16 vCPUs (AMD EPYC), summing to 4.9 h.", "phono3py and FourPhonon, phonon Boltzmann transport with three-phonon scattering and randomly sampled four-phonon processes, after a fit of force constants to given forces (14 atoms, 486 three-phonon q-points): 4.6 min on 16 vCPUs (Intel Xeon).", "Together these used 79 vCPU-hours."]}}